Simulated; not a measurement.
{"formula": "YPSe3S", "space_group": "P-1", "property": "electric field gradients and quadrupole couplings", "method": {"name": "r²SCAN+rVV10", "program": "dft", "known_error": "In our tests on 74 crystals, 83 quadrupole couplings of various elements lay typically 10% from the measured ones, and within 25% four times in five, though small ones can be far off."}, "notes": ["The gradients are for atoms at rest. Vzz is the tensor's principal value of largest size. A coupling is the size of eQVzz/h, for the isotope's tabulated quadrupole moment Q (Stone, IAEA, INDC(NDS)-0833, 2021). A site's number counts its element's sites in the structure's order.", "The remaining notes are on the crystal's structure and ground state.", "The gap in r²SCAN+rVV10 is typically 20 to 30% too narrow, by our tests."], "structure": {"cell": {"a": 6.57, "b": 6.746, "c": 7.033, "alpha": 87.66, "beta": 87.79, "gamma": 84.62}, "sites": [["Y", "2i", 0.2059, 0.2075, 0.0619], ["P", "2i", 0.2987, 0.7579, 0.7956], ["Se", "2i", 0.104, 0.5129, 0.7518], ["Se", "2i", 0.3791, 0.7676, 0.1005], ["Se", "2i", 0.4315, 0.2573, 0.3902], ["S", "2i", 0.0945, 0.0055, 0.7461]], "relaxed_in": "r²SCAN+rVV10", "starting_structure": "a calculated one from the Open Quantum Materials Database"}, "values": {"sites": {"Y": {"Vzz_1e21_V_per_m2": -3.85, "asymmetry": 0.5}, "P": {"Vzz_1e21_V_per_m2": -1.73, "asymmetry": 0.32}, "Se1": {"Vzz_1e21_V_per_m2": 42.5, "asymmetry": 0.08}, "Se2": {"Vzz_1e21_V_per_m2": 41.8, "asymmetry": 0.06}, "Se3": {"Vzz_1e21_V_per_m2": 46.1, "asymmetry": 0.16}, "S": {"Vzz_1e21_V_per_m2": 17.1, "asymmetry": 0.1, "Vzz_axis": "towards a neighbouring P", "isotope": "33S", "quadrupole_coupling_size_MHz": 28.7, "highest_NQR_line_MHz": 14.4}}}, "ground_state": {"method": "r²SCAN+rVV10", "program": "dft", "energy_above_hull_meV_per_atom": 1, "magnetic_order": "none"}, "notes_on_the_results": {"notes": ["By Löwdin's projections, S's p orbital along the axis of Vzz holds 1.19 electrons, and the two across it 1.69 each on average. These counts move charge from anions to cations, so they compare only between sites with like neighbours, and to about 0.03 electron. In our tests such counts followed large changes of a gradient, but not always those of about 10%."]}, "run_times": {"this_property": ["r²SCAN+rVV10 single point with electric field gradients (12 atoms, 144 k-points): 11 s on 16 vCPUs (AMD EPYC).", "r²SCAN+rVV10 single point (12 atoms, 144 k-points): 22 s on 16 vCPUs (AMD EPYC).", "Together these used 8.8 vCPU-minutes."]}}